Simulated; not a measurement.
{"formula": "Mn5Sn(PO4)6", "space_group": "P1", "property": "electric field gradients and quadrupole couplings", "method": {"name": "r²SCAN+U (U = 1.7 eV on Mn)", "program": "dft", "known_error": "In our tests on 74 crystals, none a known magnet or with a U, 83 quadrupole couplings lay typically 10% from the measured ones, but small ones can be far off, and in four salts with nearly degenerate d orbitals Fe's Mössbauer splittings were mostly 1.6 to 3 times too large."}, "notes": ["The gradients are for atoms at rest. Vzz is the tensor's principal value of largest size. A coupling is the size of eQVzz/h, for the isotope's tabulated quadrupole moment Q (Stone, IAEA, INDC(NDS)-0833, 2021). A site's number counts its element's sites in the structure's order.", "Spin–orbit coupling is left out, which can move the gradients at and beside Sn. In our tests it moved some heavy elements' by next to nothing, and Bi's in Bi₂Se₃ by over half.", "The gradients are those of the magnetic state, whose order, uneven filling of the orbitals or slight distortion can give a site a gradient or an asymmetry that the structure's symmetry forbids. Where it makes a site's atoms differ, the largest is given. An NQR line leaves out the hyperfine field of that order, which would split it.", "The remaining notes are on the crystal's structure and ground state.", "In our tests on oxides of divalent Mn or Ni, the gap in r²SCAN with a U was mostly too narrow, by up to 1.8 eV.", "r²SCAN+U can choose the wrong magnetic order, or give one to a crystal that really has none.", "With a U, an order of the d orbitals can distort a crystal far more than it really does."], "caution": "Some of these results are doubtful; see the notes after them.", "structure": {"cell": {"a": 8.506, "b": 8.508, "c": 8.564, "alpha": 61.09, "beta": 60.25, "gamma": 60.05}, "sites": [["Mn", "1a", 0, 0, 0], ["Mn", "1a", 0.1367, 0.5736, 0.1392], ["Mn", "1a", 0.2854, 0.1375, 0.2853], ["Mn", "1a", 0.4891, 0.5041, 0.4982], ["Mn", "1a", 0.6387, 0.0837, 0.6319], ["Sn", "1a", 0.7823, 0.6393, 0.7855], ["P", "1a", 0.1011, 0.8254, 0.6783], ["P", "1a", 0.1887, 0.3184, 0.5901], ["P", "1a", 0.3871, 0.8255, 0.0981], ["P", "1a", 0.5993, 0.3037, 0.9029], ["P", "1a", 0.6739, 0.8138, 0.3949], ["P", "1a", 0.8942, 0.3163, 0.1878], ["O", "1a", 0.0262, 0.5073, 0.6133], ["O", "1a", 0.0637, 0.3254, 0.2052], ["O", "1a", 0.0855, 0.8138, 0.8706], ["O", "1a", 0.1413, 0.0029, 0.5155], ["O", "1a", 0.1556, 0.1445, 0.7494], ["O", "1a", 0.2062, 0.3259, 0.3965], ["O", "1a", 0.2188, 0.815, 0.0813], ["O", "1a", 0.2477, 0.6377, 0.6462], ["O", "1a", 0.3278, 0.0082, 0.1378], ["O", "1a", 0.383, 0.3171, 0.5645], ["O", "1a", 0.4015, 0.3203, 0.0693], ["O", "1a", 0.4553, 0.6434, 0.2418], ["O", "1a", 0.5178, 0.0002, 0.3301], ["O", "1a", 0.5476, 0.8465, 0.899], ["O", "1a", 0.5818, 0.2871, 0.7439], ["O", "1a", 0.6195, 0.6384, 0.4772], ["O", "1a", 0.6221, 0.4933, 0.8497], ["O", "1a", 0.6909, 0.8399, 0.5541], ["O", "1a", 0.729, 0.3158, 0.3784], ["O", "1a", 0.7619, 0.1311, 0.9626], ["O", "1a", 0.849, 0.4984, 0.0243], ["O", "1a", 0.8685, 0.7839, 0.2372], ["O", "1a", 0.9001, 0.8455, 0.6961], ["O", "1a", 0.9447, 0.1353, 0.1551]], "relaxed_in": "r²SCAN+U (U = 1.7 eV on Mn)", "starting_structure": "a calculated one from the Materials Project"}, "values": {"sites": {"Mn1": {"Vzz_1e21_V_per_m2": -7.48, "asymmetry": 0.41, "Vzz_axis": "towards a neighbouring O", "isotope": "55Mn", "quadrupole_coupling_size_MHz": 59.7, "highest_NQR_line_MHz": 17.3}, "Mn2": {"Vzz_1e21_V_per_m2": -4.48, "asymmetry": 0.56, "Vzz_axis": "at 37° to its shortest bond (to O)", "isotope": "55Mn", "quadrupole_coupling_size_MHz": 35.8, "highest_NQR_line_MHz": 10.2}, "Mn3": {"Vzz_1e21_V_per_m2": -1.09, "asymmetry": 0.99, "isotope": "55Mn", "quadrupole_coupling_size_MHz": 8.74, "highest_NQR_line_MHz": 2.32}, "Mn4": {"Vzz_1e21_V_per_m2": -7.54, "asymmetry": 0.53, "Vzz_axis": "towards a neighbouring O", "isotope": "55Mn", "quadrupole_coupling_size_MHz": 60.2, "highest_NQR_line_MHz": 17.2}, "Mn5": {"Vzz_1e21_V_per_m2": -3.65, "asymmetry": 0.68, "Vzz_axis": "at 34° to its shortest bond (to O)", "isotope": "55Mn", "quadrupole_coupling_size_MHz": 29.2, "highest_NQR_line_MHz": 8.13}, "Sn": {"Vzz_1e21_V_per_m2": -2.22, "asymmetry": 0.88}, "P1": {"Vzz_1e21_V_per_m2": 1.43, "asymmetry": 0.77}, "P2": {"Vzz_1e21_V_per_m2": -2.68, "asymmetry": 0.3}, "P3": {"Vzz_1e21_V_per_m2": -2.5, "asymmetry": 0.41}, "P4": {"Vzz_1e21_V_per_m2": -2.04, "asymmetry": 0.87}, "P5": {"Vzz_1e21_V_per_m2": -1.96, "asymmetry": 0.76}, "P6": {"Vzz_1e21_V_per_m2": 1.46, "asymmetry": 0.89}, "O1": {"Vzz_1e21_V_per_m2": 12.3, "asymmetry": 0.27, "isotope": "17O", "quadrupole_coupling_size_MHz": 7.61, "highest_NQR_line_MHz": 2.25}, "O2": {"Vzz_1e21_V_per_m2": -10.6, "asymmetry": 0.92, "isotope": "17O", "quadrupole_coupling_size_MHz": 6.59, "highest_NQR_line_MHz": 1.77}, "O3": {"Vzz_1e21_V_per_m2": 10.1, "asymmetry": 0.75, "isotope": "17O", "quadrupole_coupling_size_MHz": 6.23, "highest_NQR_line_MHz": 1.72}, "O4": {"Vzz_1e21_V_per_m2": 12.8, "asymmetry": 0.2, "isotope": "17O", "quadrupole_coupling_size_MHz": 7.92, "highest_NQR_line_MHz": 2.36}, "O5": {"Vzz_1e21_V_per_m2": 9.2, "asymmetry": 0.17, "isotope": "17O", "quadrupole_coupling_size_MHz": 5.69, "highest_NQR_line_MHz": 1.7}, "O6": {"Vzz_1e21_V_per_m2": -10.5, "asymmetry": 0.93, "isotope": "17O", "quadrupole_coupling_size_MHz": 6.48, "highest_NQR_line_MHz": 1.73}, "O7": {"Vzz_1e21_V_per_m2": 9.91, "asymmetry": 0.89, "isotope": "17O", "quadrupole_coupling_size_MHz": 6.13, "highest_NQR_line_MHz": 1.65}, "O8": {"Vzz_1e21_V_per_m2": 10.7, "asymmetry": 0.31, "isotope": "17O", "quadrupole_coupling_size_MHz": 6.6, "highest_NQR_line_MHz": 1.95}, "O9": {"Vzz_1e21_V_per_m2": 12.5, "asymmetry": 0.22, "isotope": "17O", "quadrupole_coupling_size_MHz": 7.73, "highest_NQR_line_MHz": 2.3}, "O10": {"Vzz_1e21_V_per_m2": 9.89, "asymmetry": 0.85, "isotope": "17O", "quadrupole_coupling_size_MHz": 6.12, "highest_NQR_line_MHz": 1.66}, "O11": {"Vzz_1e21_V_per_m2": -11.0, "asymmetry": 0.87, "isotope": "17O", "quadrupole_coupling_size_MHz": 6.83, "highest_NQR_line_MHz": 1.85}, "O12": {"Vzz_1e21_V_per_m2": 9.02, "asymmetry": 0.22, "isotope": "17O", "quadrupole_coupling_size_MHz": 5.59, "highest_NQR_line_MHz": 1.66}, "O13": {"Vzz_1e21_V_per_m2": 12.8, "asymmetry": 0.23, "isotope": "17O", "quadrupole_coupling_size_MHz": 7.92, "highest_NQR_line_MHz": 2.35}, "O14": {"Vzz_1e21_V_per_m2": 10.2, "asymmetry": 0.87, "isotope": "17O", "quadrupole_coupling_size_MHz": 6.29, "highest_NQR_line_MHz": 1.7}, "O15": {"Vzz_1e21_V_per_m2": 9.5, "asymmetry": 0.48, "isotope": "17O", "quadrupole_coupling_size_MHz": 5.88, "highest_NQR_line_MHz": 1.69}, "O16": {"Vzz_1e21_V_per_m2": 11.2, "asymmetry": 0.3, "isotope": "17O", "quadrupole_coupling_size_MHz": 6.93, "highest_NQR_line_MHz": 2.04}, "O17": {"Vzz_1e21_V_per_m2": 12.7, "asymmetry": 0.25, "isotope": "17O", "quadrupole_coupling_size_MHz": 7.84, "highest_NQR_line_MHz": 2.32}, "O18": {"Vzz_1e21_V_per_m2": 10.2, "asymmetry": 0.91, "isotope": "17O", "quadrupole_coupling_size_MHz": 6.33, "highest_NQR_line_MHz": 1.7}, "O19": {"Vzz_1e21_V_per_m2": 9.93, "asymmetry": 0.74, "isotope": "17O", "quadrupole_coupling_size_MHz": 6.15, "highest_NQR_line_MHz": 1.7}, "O20": {"Vzz_1e21_V_per_m2": 11.4, "asymmetry": 0.21, "isotope": "17O", "quadrupole_coupling_size_MHz": 7.07, "highest_NQR_line_MHz": 2.1}, "O21": {"Vzz_1e21_V_per_m2": 12.7, "asymmetry": 0.21, "isotope": "17O", "quadrupole_coupling_size_MHz": 7.87, "highest_NQR_line_MHz": 2.34}, "O22": {"Vzz_1e21_V_per_m2": 9.81, "asymmetry": 0.46, "isotope": "17O", "quadrupole_coupling_size_MHz": 6.07, "highest_NQR_line_MHz": 1.75}, "O23": {"Vzz_1e21_V_per_m2": 10.3, "asymmetry": 0.87, "isotope": "17O", "quadrupole_coupling_size_MHz": 6.37, "highest_NQR_line_MHz": 1.72}, "O24": {"Vzz_1e21_V_per_m2": 10.9, "asymmetry": 0.23, "isotope": "17O", "quadrupole_coupling_size_MHz": 6.76, "highest_NQR_line_MHz": 2.01}}}, "ground_state": {"method": "r²SCAN+U", "program": "dft", "energy_above_hull_meV_per_atom": 42, "magnetic_order": "ferrimagnetic"}, "notes_on_the_results": {"notes": ["By Löwdin's projections, Mn1's d orbitals hold 4.93 electrons, and dxy + dx²−y² − (dxz + dyz)/2 − dz² is −0.47, with z along the axis of Vzz; Mn2's d orbitals hold 5.16 electrons, and dxy + dx²−y² − (dxz + dyz)/2 − dz² is −0.02, with z along the axis of Vzz; Mn4's d orbitals hold 4.93 electrons, and dxy + dx²−y² − (dxz + dyz)/2 − dz² is −0.46, with z along the axis of Vzz. These counts move charge from anions to cations, so they compare only between sites with like neighbours, and to about 0.03 electron. A positive imbalance makes Vzz more positive, but uneven p orbitals, which aren't counted, often outweigh it.", "Where the asymmetry is near 1, Vzz's sign and axis say little.", "The remaining notes are on the crystal's structure and ground state.", "The crystal's relaxation began in space group R3 with 36 atoms in the primitive cell, and didn't keep that symmetry.", "The electrons with a U may settle in several states, and this is the lowest that a search found in this cell."]}, "run_times": {"this_property": ["r²SCAN+U single point with electric field gradients (36 atoms, 120 k-points, spin-polarised): 3.4 min on 16 vCPUs (AMD EPYC).", "r²SCAN+U single point (36 atoms, 120 k-points, spin-polarised): 3.6 min on 16 vCPUs (AMD EPYC).", "Together these used 1.9 vCPU-hours."]}}